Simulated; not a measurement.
{"formula": "Cu2HgSiS4", "space_group": "Pmn2_1", "property": "orbital make-up of the electronic states", "method": {"name": "r²SCAN, with Löwdin's projections of the states", "program": "our DFT code", "known_error": "In our tests on 61 crystals, our DFT code and VASP agreed within 0.05 eV on a centre and 1 point on a share nine times in ten, but another choice of orbitals often changes a share by 10 to 60% of itself, and typically moves a centre by 0.1 eV, or by 0.3 for an early metal's d and 0.7 for a metal's p."}, "notes": ["Our DFT code projects the states on free atoms' orbitals, made orthogonal by Löwdin's method, and our own script averages over energy, so counts and shares are approximate.", "A shell's centre is the mean energy of the middle 80% of its filled states, over all its element's atoms, and its marks are the means around their 10% and 90% points. Its count includes its share of the bonds, so a formally empty shell has one too.", "Energies are from the valence-band top, and states are counted down to −12 eV, or −17 for Hg 5d, Si 3p and S 3p. A shell may have gaps between its marks, so its centre is a mean and needn't be a level. Weight in a distant band can pull a mark far out, and the centre too.", "The shares of the highest filled and the lowest empty state are means over any states that are degenerate with them. Those within 0.3 eV can differ, since a flatter band nearby can outweigh that state.", "These states are calculated without spin–orbit coupling, which would split Hg 5d.", "The remaining notes are on the crystal's structure and ground state.", "r²SCAN puts Cu's and Ag's filled d levels too high, so such a compound's gap is typically 0.6 to 1.1 eV too narrow, and can close."], "caution": "Some of these results are doubtful; see the notes after them.", "values": {"filled_shells": {"Cu 3d": {"electrons_per_atom": 9.8, "centre_eV": -1.72, "lower_mark_eV": -3.8, "upper_mark_eV": -0.7}, "Hg 5d": {"electrons_per_atom": 10.0, "centre_eV": -7.34, "lower_mark_eV": -7.8, "upper_mark_eV": -5.5}, "Si 3p": {"electrons_per_atom": 2.2, "centre_eV": null, "lower_mark_eV": null, "upper_mark_eV": -2.8}, "S 3p": {"electrons_per_atom": 4.8, "centre_eV": -4.21, "lower_mark_eV": -7.2, "upper_mark_eV": -1.1}}, "shares_within_0.3_eV_of_the_valence_band_top_percent": {"Cu 3d": 53, "S 3p": 42, "Hg 5d": 1, "Si 3p": 1, "the rest": 4}, "shares_within_0.3_eV_of_the_conduction_band_bottom_percent": {"S 3p": 26, "Cu 3d": 3, "Si 3p": 2, "the rest": 69}, "shares_of_the_highest_filled_state_percent": {"Cu 3d": 52, "S 3p": 45, "Hg 5d": 1, "the rest": 3}, "shares_of_the_lowest_empty_state_percent": {"S 3p": 19, "Cu 3d": 3, "Si 3p": 2, "the rest": 77}}, "structure": {"cell": {"a": 7.611, "b": 6.447, "c": 6.267}, "sites": [["Cu", "4b", 0.2489, 0.1734, 0], ["Hg", "2a", 0, 0.3479, 0.4949], ["Si", "2a", 0, 0.6812, 0.0056], ["S", "2a", 0, 0.3575, 0.0894], ["S", "2a", 0, 0.7117, 0.6648], ["S", "4b", 0.2228, 0.8407, 0.1362]], "relaxed_in": "r²SCAN", "starting_structure": "a calculated one from the Materials Project"}, "ground_state": {"method": "r²SCAN", "program": "our DFT code", "energy_above_hull_meV_per_atom": 0, "magnetic_order": "none"}, "notes_on_the_results": {"notes": ["Part of Si 3p lies far down, among the s bands, which pull its lower mark down to −14.2 eV, and can pull its centre too, which comes out at −7.98 eV, so neither is given as a value.", "The rest of the states lies in shells that aren't named, such as most elements' outer s, or in no orbital, as between the atoms. At the conduction-band bottom it is so large that the named shells are a poor description. Most metals' empty p shells aren't projected on, so their neighbours' counts and shares take in part of that weight."]}, "run_times": {"this_property": ["Our DFT code, r²SCAN single point with density of states (16 atoms, 100 k-points, 648-point k-mesh for the density of states): 49 s on 16 vCPUs (Intel Xeon)."]}}